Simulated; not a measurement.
{"formula": "ZrPtAl5", "space_group": "P4/mmm", "property": "optical response and colour of a metal", "method": {"name": "r²SCAN", "program": "dft", "known_error": "In our tests on 21 metals, its reflectance near 633 nm missed the measured one by 4 percentage points in the median, but by 19 to 28 in copper, TiN and AuAl₂, and in an earlier test by 38 in VN."}, "notes": ["The spectrum is that of independent particles, without local fields or spin–orbit coupling. The free electrons' damping isn't calculated, but taken as 0.1 eV. The transitions between bands are smeared by 0.1 eV, and their lifetimes, which would smooth peaks and dips, are left out.", "A reflectance is a flat surface's at normal incidence, and the colour is that of its mirror reflection in daylight. They and ε are means over polarisations. The film is free-standing and has that mean ε, and the sunlight is AM1.5G. The sphere is far smaller than the wavelength, and a value for a range is a mean over photon energy. The dip is the lowest clear local minimum from 390 to 750 nm, and its place is only rough.", "The lowest plasmon is taken as the first energy at which ε₁ rises through zero with an ε₂ under 2, or under 5 if that zero is sharp. The strongest peak of energy loss can lie far higher. Over 8 eV ε₁ often grazes zero, so the plasmon can be many eV wide, and another zero could have counted. Its energy hasn't been tested against measurement."], "structure": {"cell": {"a": 4.214, "c": 6.766}, "sites": [["Zr", "1a", 0, 0, 0], ["Pt", "1b", 0, 0, 0.5], ["Al", "1c", 0.5, 0.5, 0], ["Al", "4i", 0, 0.5, 0.2925]], "relaxed_in": "r²SCAN", "starting_structure": "a calculated one from the Alexandria database"}, "values": {"unscreened_plasma_energy_of_free_electrons_eV": 4.9, "least_unscreened_plasma_energy_over_polarisations_eV": 3.45, "polarisation_of_plasmon_and_onset": "across c", "lowest_plasmon_eV": 16.91, "interband_onset_eV": null, "reflectance_percent": {"450 nm": 46, "550 nm": 48, "633 nm": 54, "650 nm": 54}, "permittivity_at_633_nm": {"ε1": 0.68, "ε2": 18}, "dip_in_reflectance": {"wavelength_nm": 460, "reflectance_percent": 46}, "interband_ε2": {"0.5 eV": 42, "0.75 eV": 33, "1 eV": 20, "1.25 eV": 24, "1.5 eV": 20, "2 eV": 17, "3 eV": 15, "5 eV": 11}, "colour_CIELAB": {"L*": 76, "a*": 2, "b*": 3, "C*": 4}, "sunlight_absorbed_by_an_opaque_piece_percent": 42, "daylight_through_a_10_nm_film_percent": 27, "width_of_hyperbolic_range_eV": 0.0, "absorption_of_a_small_sphere_in_water_um2_per_um3": {"400 to 700 nm": 15, "700 to 1350 nm": 6.0}, "mean_interband_ε2_from_800_to_2500_nm": 26}, "ground_state": {"method": "r²SCAN", "program": "dft", "energy_above_hull_meV_per_atom": 51, "magnetic_order": "none"}, "notes_on_the_results": {"notes": ["The free electrons' plasma energy is 4.90 eV (5.5 across c and 3.5 along c). The plasmon is given for light polarised across c, where the crystal conducts best. That polarisation's ε₁ first rises through zero at 2.24 eV, but with an ε₂ of 13 that is too damped to count as a plasmon. The lowest zero that is sharp, or has little loss, is the plasmon at 16.91 eV.", "For light polarised across c, the ε₂ of the transitions between bands is already over 1 at 0.3 eV, the lowest energy that is looked at, so no onset is given. A clear window, in which it stays under 1 just above the plasmon, is looked for only where the plasmon lies under 5 eV.", "At 633 nm, by axis, ε is −3.9 + 15i across c and 9.8 + 23i along c. Depending on the polarisation, it reflects 55% across c and 51% along c, a contrast of 3 points by the unrounded values.", "The absorption of a small sphere of it in water has no strong, clear peak between 0.5 and 5 eV, but rises to 47 μm² per μm³ by 5 eV. The sphere's plasmon needs ε₁ near −3.5 and a small ε₂.", "From 0.99 eV to 2.23 eV, ε₁ is negative for one polarisation and positive for another, and that is the widest of several such stretches. But to count as hyperbolic it has to be larger in size than ε₂ in both, and no such range is 0.05 eV wide. Within that stretch it comes nearest at 1.51 eV, where ε is −7.0 + 21i across c and 6.4 + 19i along c."]}, "run_times": {"this_property": ["r²SCAN single point with independent-particle optics (7 atoms, 500 k-points, 71 bands, k·p interpolation between the k-points): 62 s on 4 vCPUs (Intel Xeon)."]}}